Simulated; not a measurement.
{"formula": "Bi2NiO6", "space_group": "P4_2/mnm", "property": "band gap", "method": {"name": "HSE06, without phonons or spin–orbit coupling", "program": "dft", "known_error": "In our tests on 44 magnetic insulators of 3d metals, HSE06 missed the measured gap, mostly an edge of absorption, by 0.7 eV on average, and was usually too wide."}, "notes": ["Whether the gap is direct is judged in the zone of the magnetic cell, which is twice as large as the crystal's primitive cell and folds its bands.", "Spin–orbit coupling, which is left out, may narrow or close this gap.", "In our tests on 266 insulators with bismuth, it took 0.45 eV off the gap in the median, and up to 1.7.", "HSE06 can hold up moments and open a false gap in a compound that is really a metal, as many with one d electron or a mixed valence are.", "HSE06 with spin–orbit coupling isn't set up here for magnets.", "The remaining notes are on the crystal's structure and ground state.", "The ground state's band edges weren't searched for again with spin–orbit coupling, so its gap with that may be too wide. The ground state's two gaps alone don't show whether spin–orbit coupling has inverted the bands.", "r²SCAN+U can choose the wrong magnetic order, or give one to a crystal that really has none."], "structure": {"cell": {"a": 4.83, "c": 9.727}, "sites": [["Bi", "4e", 0, 0, 0.3329], ["Ni", "2a", 0, 0, 0], ["O", "4f", 0.3012, 0.3012, 0], ["O", "8j", 0.309, 0.309, 0.3366]], "relaxed_in": "r²SCAN+U (U = 2.4 eV on Ni)", "starting_structure": "a calculated one from the Materials Project"}, "values": {"band_gap_eV": 0.57, "gap_type": "indirect, but nearly direct", "least_direct_gap_eV": 0.6, "band_gap_with_spin_orbit_eV": null, "sizes_of_the_largest_moments_within_atomic_spheres_μB": {"Ni": 1.71}}, "ground_state": {"method": "r²SCAN+U", "program": "dft", "energy_above_hull_meV_per_atom": 10, "band_gap_eV": 0.11, "band_gap_with_spin_orbit_eV": 0.12, "magnetic_order": "antiferromagnetic"}, "run_times": {"this_property": ["HSE06 single point with band energies, 3 runs (36 atoms, 45 k-points, spin-polarised): from 5.1 min (bands at 2 k-points) to 9.2 min (bands at 7 k-points) on 32 vCPUs (AMD EPYC), summing to 20 min.", "PBEsol+U single point, 2 runs (36 atoms, 12 k-points, spin-polarised): 20 to 21 s each on 4 vCPUs (AMD EPYC).", "PBEsol+U search for the lowest filling of the orbitals (36 atoms, 12 k-points, spin-polarised, light settings): 16 s on 4 vCPUs (AMD EPYC).", "Together these used 11 vCPU-hours."]}}